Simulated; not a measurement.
{"formula": "AlAm3O5", "space_group": "I4/mcm", "property": "orbital make-up of the electronic states", "method": {"name": "r²SCAN, with Löwdin's projections of the states", "program": "our DFT code", "known_error": "In our tests on 61 crystals, our DFT code and VASP agreed within 0.05 eV on a centre and 1 point on a share nine times in ten, but another choice of orbitals often changes a share by 10 to 60% of itself, and typically moves a centre by 0.1 eV, or by 0.3 for an early metal's d and 0.7 for a metal's p."}, "notes": ["Our DFT code projects the states on free atoms' orbitals, made orthogonal by Löwdin's method, and our own script averages over energy, so counts and shares are approximate.", "A shell's centre is the mean energy of the middle 80% of its filled states, over all its element's atoms, and its marks are the means around their 10% and 90% points. Its count includes its share of the bonds, so a formally empty shell has one too.", "What a shell has below the lowest energy that is counted, as in the 2s bands of N, O and F, is left out, so its count can be short.", "Energies are from the Fermi level, and states are counted down to −12 eV. A shell may have gaps between its marks, so its centre is a mean and needn't be a level. Weight in a distant band can pull a mark far out, and the centre too.", "In reality the 5f states of Am are much changed by spin–orbit coupling and by correlation, which are left out, so their figures are only a rough guide.", "Densities of states are of both spins, and are converged to about 5%, except beside narrow peaks and in dips. Those at the Fermi level are averaged over about 0.1 eV, so beside a steep edge they take in its tail.", "The rest of the states lies in shells that aren't named, such as most elements' outer s, or in no orbital, as between the atoms. Most metals' empty p shells aren't projected on, so their neighbours' counts and shares take in part of that weight.", "The d shell of Am is wide enough to take in part of the neighbours' states, so its weight in the filled states and at the Fermi level can be too high.", "The remaining notes are on the crystal's structure and ground state.", "Nearly all the compounds of Am from which the hull is built are copies of like elements' compounds, so a missing competing phase is likelier than usual.", "A partly filled 5f shell has several states in r²SCAN, and a calculation can end in one that is up to 0.1 eV per atom above the lowest, with another gap and another ranking of the magnetic orders. In our tests, r²SCAN's volumes for metals with moments on americium ran from 4 to 15% too large. In our tests against measurement, r²SCAN bound trivalent americium too weakly, by about 0.8 eV for each Am atom, and tetravalent by 0.4. So it can make americium divalent where it really isn't.", "The ground state's moments on americium are the spins alone, without the orbital moments that spin–orbit coupling brings. In trivalent americium, the usual kind, the orbital moment cancels the spin, so americium may really have no moment.", "DFT can miss strong correlation in the 5f bands of americium, so the real states at the Fermi level may be quite different.", "Without a U, r²SCAN can turn an insulating oxide or halide with moments into a metal.", "r²SCAN can give a metal moments that are too large, or that the real one lacks, and can choose the wrong order."], "caution": "The crystal's structure or ground state is in some doubt; see the notes after the results.", "structure": {"cell": {"a": 6.689, "c": 11.157}, "sites": [["Al", "4b", 0, 0.5, 0.25], ["Am", "4a", 0, 0, 0.25], ["Am", "8h", 0.1776, 0.6776, 0], ["O", "4c", 0, 0, 0], ["O", "16l", 0.1442, 0.6442, 0.3492]], "relaxed_in": "r²SCAN", "starting_structure": "a guess, made by putting other elements into another crystal's structure, with its cell estimated from like compounds, by learned potentials and a fit to DFT's volumes"}, "values": {"filled_shells": {"Al 3p": {"electrons_per_atom": 0.7, "centre_eV": -6.43, "lower_mark_eV": -7.0, "upper_mark_eV": -5.1}, "Am 6d": {"electrons_per_atom": 1.0, "centre_eV": -5.41, "lower_mark_eV": -7.1, "upper_mark_eV": -2.1}, "Am 5f": {"electrons_per_atom": 6.7, "centre_eV": -0.6, "lower_mark_eV": -1.5, "upper_mark_eV": -0.2}, "O 2p": {"electrons_per_atom": 4.9, "centre_eV": -5.28, "lower_mark_eV": -7.0, "upper_mark_eV": -4.1}}, "states_at_the_fermi_level_per_eV_per_atom": 0.64, "mean_states_per_eV_per_atom_in_ranges_from_the_fermi_level": {"−1.5 to 0 eV": 1.48, "−0.3 to 0 eV": 1.42, "0 to 0.3 eV": 0.36, "0 to 1.5 eV": 0.093}, "shares_at_the_fermi_level_percent": {"Am 5f": 90, "O 2p": 8, "Am 6d": 1, "the rest": 1}, "states_at_the_fermi_level_per_eV_per_atom_of_its_element": {"Al 3p": 0.003, "Am 6d": 0.023, "Am 5f": 1.73, "O 2p": 0.087}}, "ground_state": {"method": "r²SCAN", "program": "our DFT code", "energy_above_hull_meV_per_atom": 53, "magnetic_order": "ferromagnetic"}, "notes_on_the_results": {"notes": ["Within 1.5 eV of the Fermi level the density of states, per eV and atom and averaged over about 0.1 eV, is highest (3.15) at −0.35 eV. It stays above half of that from −1.03 to −0.18 eV. Unaveraged, it is under 0.002, as in a gap or a very light band, from about +0.17 to +0.77 eV.", "The remaining notes are on the crystal's structure and ground state.", "Spin–orbit coupling takes the ground state's density of states at the Fermi level from 0.64 to 0.83 per eV per atom. So large a change may come from a sharp peak, and is then unreliable."]}, "run_times": {"this_property": ["Our DFT code, r²SCAN single point with density of states (18 atoms, 7×7×7 k-mesh, 12×12×12 k-mesh for the density of states, spin-polarised): 1.9 min on 16 vCPUs (Intel Xeon)."]}}